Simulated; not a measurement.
{"formula": "Ti3Rh4Zn", "space_group": "R-3m", "property": "optical response and colour of a metal", "method": {"name": "r²SCAN", "program": "dft", "known_error": "In our tests on 21 metals, its reflectance near 633 nm missed the measured one by 4 percentage points in the median, but by 19 to 28 in copper, TiN and AuAl₂, and in an earlier test by 38 in VN."}, "notes": ["The spectrum is that of independent particles, without local fields or spin–orbit coupling. The free electrons' damping isn't calculated, but taken as 0.1 eV. The transitions between bands are smeared by 0.1 eV, and their lifetimes, which would smooth peaks and dips, are left out.", "A reflectance is a flat surface's at normal incidence, and the colour is that of its mirror reflection in daylight. They and ε are means over polarisations. The film is free-standing and has that mean ε, and the sunlight is AM1.5G. The sphere is far smaller than the wavelength, and a value for a range is a mean over photon energy. The dip is the lowest clear local minimum from 390 to 750 nm, and its place is only rough.", "The lowest plasmon is taken as the first energy at which ε₁ rises through zero with an ε₂ under 2, or under 5 if that zero is sharp. The strongest peak of energy loss can lie far higher. Over 8 eV ε₁ often grazes zero, so the plasmon can be many eV wide, and another zero could have counted. Its energy hasn't been tested against measurement."], "values": {"unscreened_plasma_energy_of_free_electrons_eV": 3.42, "least_unscreened_plasma_energy_over_polarisations_eV": 3.22, "polarisation_of_plasmon_and_onset": "none, as they are those of the mean ε", "lowest_plasmon_eV": 12.58, "interband_onset_eV": null, "reflectance_percent": {"450 nm": 53, "550 nm": 48, "633 nm": 47, "650 nm": 47}, "permittivity_at_633_nm": {"ε1": 12, "ε2": 19}, "dip_in_reflectance": {"wavelength_nm": 740, "reflectance_percent": 47}, "interband_ε2": {"0.5 eV": 50, "0.75 eV": 24, "1 eV": 20, "1.25 eV": 20, "1.5 eV": 18, "2 eV": 18, "3 eV": 24, "5 eV": 11}, "colour_CIELAB": {"L*": 75, "a*": 0, "b*": -4, "C*": 4}, "sunlight_absorbed_by_an_opaque_piece_percent": 48, "daylight_through_a_10_nm_film_percent": 21, "width_of_hyperbolic_range_eV": 0.0, "absorption_of_a_small_sphere_in_water_um2_per_um3": {"400 to 700 nm": 8.0, "700 to 1350 nm": 5.4}, "mean_interband_ε2_from_800_to_2500_nm": 24}, "structure": {"cell": {"a": 4.327, "c": 21.258}, "sites": [["Ti", "3a", 0, 0, 0], ["Ti", "6c", 0, 0, 0.2451], ["Rh", "6c", 0, 0, 0.1216], ["Rh", "6c", 0, 0, 0.3719], ["Zn", "3b", 0, 0, 0.5]], "relaxed_in": "r²SCAN", "starting_structure": "a guess, made by putting other elements into a known structure and scaling its cell"}, "ground_state": {"method": "r²SCAN", "program": "dft", "energy_above_hull_meV_per_atom": 27, "magnetic_order": "none"}, "notes_on_the_results": {"notes": ["The free electrons' plasma energy is 3.42 eV (3.5 across c and 3.2 along c). The mean ε₁ first rises through zero at 0.93 eV, but with an ε₂ of 21 that is too damped to count as a plasmon. The lowest zero that is sharp, or has little loss, is the plasmon at 12.58 eV.", "Up to 8 eV, the mean ε₂ of the transitions between bands has a local peak of 28 at 3.4 eV. It is already over 1 at 0.3 eV, the lowest energy that is looked at, so no onset is given. A clear window, in which it stays under 1 just above the plasmon, is looked for only where the plasmon lies under 5 eV.", "At 633 nm, depending on the polarisation, it reflects 46% across c and 49% along c, a contrast of 3 points.", "The absorption of a small sphere of it in water has no strong, clear peak between 0.5 and 5 eV, but rises to 40 μm² per μm³ by 5 eV. The sphere's plasmon needs ε₁ near −3.5 and a small ε₂.", "From 3.47 eV to 3.78 eV, ε₁ is negative for one polarisation and positive for another, and that is the widest of several such stretches. But to count as hyperbolic it has to be larger in size than ε₂ in both, and no such range is 0.05 eV wide. Within that stretch it comes nearest at 3.58 eV, where ε is −3.7 + 28i across c and 2.9 + 22i along c."]}, "run_times": {"this_property": ["r²SCAN single point with independent-particle optics (8 atoms, 500 k-points, 130 bands, k·p interpolation between the k-points): 81 s on 4 vCPUs (Intel Xeon)."]}}